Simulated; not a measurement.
{"formula": "In2O3", "space_group": "Pbca", "property": "spin–orbit splittings at the band edges", "method": {"name": "r²SCAN with spin–orbit coupling", "program": "dft", "known_error": "In our tests on 11 semiconductors with no atom heavier than tellurium, r²SCAN's split-off energies were typically 5% under the measured ones (in Carrier and Wei, arXiv:cond-mat/0403409), while its gaps are usually too narrow, and its spin splittings have had only one test against measurement (Sakano et al., arXiv:1205.3005)."}, "notes": ["The bands, and so the gap, were made self-consistent with spin–orbit coupling, with no atom moved.", "The crystal has an inversion, which with time reversal keeps every level twofold, so no band's spins are split.", "Coordinates of k are in the reciprocal axes of the conventional cell.", "The remaining notes are on the crystal's structure and ground state.", "A real form can lie above another if it is made at high pressure or temperature. DFT can also misrank two forms, as r²SCAN puts rutile above anatase, and hcp Co above bcc.", "The gap of an oxide of Zn, Cd, In or tetravalent Sn in r²SCAN is often half the real one."], "caution": "The crystal's structure or ground state is in some doubt; see the notes after the results.", "values": {"r²SCAN_gap_without_the_coupling_eV": 1.7, "r²SCAN_gap_with_the_coupling_eV": 1.7, "valence_top_at": "near k = (0.19, 0.21, 0.15)", "conduction_bottom_at": "Γ", "valence_spin_splitting_meV": 0, "valence_spin_splitting_coefficient_α_eV_Å": 0, "conduction_spin_splitting_meV": 0, "conduction_spin_splitting_coefficient_α_eV_Å": 0}, "measured": ["Measured on In2O3 (cubic, Ia-3): band gap 2.6 eV (indirect, forbidden).", "Measured on In2O3 (Ia-3): band gap 2.8 eV (indirect)."], "structure": {"cell": {"a": 5.515, "b": 5.701, "c": 15.948}, "sites": [["In", "8c", 0.0001, 0.2026, 0.0707], ["In", "8c", 0.0025, 0.2432, 0.8182], ["O", "8c", 0.141, 0.1218, 0.2018], ["O", "8c", 0.1468, 0.6588, 0.5523], ["O", "8c", 0.2058, 0.5246, 0.8753]], "relaxed_in": "r²SCAN", "starting_structure": "a calculated one from the Materials Project"}, "ground_state": {"method": "r²SCAN", "program": "dft", "energy_above_hull_meV_per_atom": 32, "magnetic_order": "none"}, "notes_on_the_results": {"notes": ["Without the coupling, neither edge is a threefold level that lies clear of the other bands, so no split-off energy is given.", "The remaining notes are on the crystal's structure and ground state.", "The crystal lies 32 meV per atom above another structure of this formula, a measured one (COD 2310009) in space group Ia-3."]}, "run_times": {"this_property": ["r²SCAN+SOC single point with band energies (40 atoms, 18 k-points, with a search for the band edges over many further k-points): 48 s on 16 vCPUs (AMD EPYC)."]}}